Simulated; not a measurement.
{"title": "Selective deposition: binding and first reactions of Hf(NMe₂)₄ [tetrakis(dimethylamido)hafnium] on GaN(0001), with OH on three in four of the top Ga atoms and H₂O on the rest", "notation": "A star marks what is bound to the surface. NMe₂ is dimethylamido.", "series": [{"series": "Selective deposition: Hf(NMe₂)₄ [tetrakis(dimethylamido)hafnium] on each surface", "what_changes": "the surface"}, {"series": "Selective deposition: each precursor on GaN(0001), with OH on three in four of the top Ga atoms and H₂O on the rest", "what_changes": "the precursor"}], "method": {"slab": "The slab was cut from the bulk crystal, with 4 bilayers, and H on three in four of the back's N atoms, which fills its bands. The lowest 2 bilayers and those H are held. The top's arrangement is the lowest in DFT of several that annealing with the learned potential PET-MAD-S proposed. For this record DFT relaxed all but the 57 held atoms of the slab's 132 (Ga₄₈N₄₈H₂₄O₁₂), in a periodic cell of 11.01 by 11.01 Å at 120° (1.05 nm²) that is 35 Å high.", "dft": "Plane-wave PAW DFT, with a cutoff of 540 eV (around which the plane waves fade out), a 2×2 mesh of k-points shifted from Γ by 0.5 and 0.5 of a step, Gaussian smearing of 0.01 eV and a dipole correction. Each gas is one molecule in a box, at the same cutoff. Structures were converged on r²SCAN+rVV10's own forces, to 0.03 eV/Å unless a doubt says otherwise, by our optimiser, in which a learned potential only chooses the next point. Each energy is then a single point with a search for lower electronic states, magnetic ones included. The values in HSE06-D3(BJ), optB88-vdW and rev-vdW-DF2 are such single points on r²SCAN+rVV10's structures, and not those methods' own minima or saddles. ωB97M-V was run only where r²SCAN+rVV10 gives the slab a gap of over 1.2 eV in all the states concerned.", "search_for_poses": "Poses of the whole molecule were proposed by the learned potential PET-MAD-S 1.6.0 and another learned potential, from 240 starts and by brief heating. DFT relaxed 7 of the lowest. The bound state is the lowest that stayed whole, of those and of the reactions' own starts, and a lower one may exist.", "search_for_reactions": "The sorts of reaction were chosen by rule, from the molecule's groups and the face's sites. Each was searched with the potential PET-MAD (PET-MAD-S 1.6, learned from r²SCAN without spin), with D3(BJ) added, from many docked starts at a few sites of each kind and from the lowest poses, by climbing from half-made bonds and by driving them. A second search with a learned potential proposed further paths. DFT followed the likeliest paths of the likeliest sorts, going by their tops and by how firmly their products are held. A product is its own path's, and a lower one may lie at another site. A saddle has a negative curvature in DFT, and was followed down on both sides. No barrier was searched for between the gas, the bound state and a path's own start. A lower path, or another reaction altogether, may exist.", "warnings": "The optimiser's points go through the program's interface for dynamics, which can warn of a trajectory's energy whenever the search jumps to an unrelated structure. A real change of electronic state at a given structure shows against its single point, and is then listed as a doubt.", "states": "All of these are r²SCAN+rVV10's, unless a key names another method. An atom's number is its place in the cell, and a bonded neighbour is any atom within about 1.3 times the sum of the covalent radii, which at a saddle can be a mere contact. Energies count from the surface before the step, with any arriving gas far away. An imaginary wavenumber is from DFT's curvature along a direction that the optimiser's model gave, so its size is a lower limit. A slab's gap and edges are those of the whole thin slab at its k-points, surface states and underside included, so they aren't the material's own. Those points omit Γ, so they can overstate even the slab's gap, and serve only to compare states. Where a molecule has no bound empty level, its LUMO is a state of its box. The dipole is the whole cell's, and is positive where its positive end is on top. Lists of vibrations hold the other atoms still, and so can give a smaller imaginary one. Positions are those of the molecule and the atoms that hold it, with the vacuum along +z."}, "known_errors": ["This method's transition states missed our check against measurements: r²SCAN+rVV10 put 18 of 19, mostly of small molecules on silicon and metals, lower against the gas than experiments do, and was off by 0.38 eV on average (76% of their mean size, or 3.7 decades in a rate at 250 °C), and rev-vdW-DF2 by 0.30 eV (59%). A second check judged r²SCAN+rVV10's mean errors by pass marks that we fixed beforehand. Its measurements are mostly of small molecules, and its desorptions mostly of weakly bound ones, near 200 K. The 55 free-energy barriers to desorption from metals were 22% off, mostly too high, which passes, but is no better than guessing one value for all (rev-vdW-DF2 was 30% off, mostly too low, and misses). Without Au and Ag r²SCAN+rVV10's error is 32%, which would miss. The 31 on bare oxides and graphite were 18% off, which passes (rev-vdW-DF2 was 29% off, and misses). The 20 prefactors of desorption were 1.5 decades off, mostly too high, which only just passes, but is no better than guessing one value for all. The 16 free-energy barriers to a first reaction on metals were 26% off, mostly too low, which misses (rev-vdW-DF2 was 26% off, mostly too low, and misses). The 14 free-energy barriers to a layer's decomposition on metals were 51% off, mostly too high, which misses, and is no better than guessing one value for all (rev-vdW-DF2 was 50% off, and misses). The worst was four times too high, in a perfect layer that left its fragments no free site, and 3 more layers gave no value. The 10 chances that a precursor reacts at a collision were 4.2 decades off, too high in 8, which misses, and is no better than guessing one value for all (rev-vdW-DF2 was 4.0 decades off, too high in 8, and misses). About half of those references are our estimates from the dose that saturates a face, whereas the calculation is for its best site. The 12 chances that H₂ or CH₄ reacts at a collision with a metal were 1.6 decades off, too high in 12, which passes (rev-vdW-DF2 was 1.0 decades off, too high in 10, and passes). The 43 full layers' densities were 27% off, which misses. On metals the outcome was right for 42 of 43 molecules that react on heating, and 18 of 27 that leave whole, which misses. Another 5 of its slowest cases hadn't ended. No rate was checked for a precursor of Mo, Ru or Hf, on a native oxide, or for any precursor on a layer.", "In r²SCAN+rVV10, 39 bound states moved by 0.02 eV on average (1% of the binding), and by 0.2 eV at most. The tops of 34 fastest reactions moved by 0.11 eV (11% of the barrier): four were lower by 0.1 to 0.5 eV, and three were higher, the worst by 0.8 and 1.2 eV. Once a slower reaction's top fell by 0.5 eV, which made it the fastest. Both searches share their potentials and their rules for sites, so they can miss the same path.", "Outside the rates, energies are electronic ones, extrapolated to no smearing, with no zero-point, thermal or entropy terms and no spin–orbit coupling. They hold for this slab and coverage, and the slab's size wasn't varied for this case.", "The face is one ideal slab, without steps, defects or impurities other than any that its description names, and it carries one such molecule in each cell.", "These are calculated steps on ideal slabs, and no forecast of whether or where a film grows, even where the methods agree. A rule that we built on such steps called 22 of 50 published cases of selective deposition rightly (44%), where always saying “no selectivity” gets 25.", "The GaN slab isn't in its lowest form. The values here count from the slab as it was prepared, unless they say otherwise."], "doubts": ["The slab is undoped, so the field of the crystal's spontaneous polarisation isn't screened by carriers.", "Some of these results are doubtful; see the notes after them."], "binding": {"value": {"quantity": "adsorption energy, which is negative where it binds. With its sign turned it's the barrier to desorption, if none lies in the way of adsorption", "eV": {"r²SCAN+rVV10": -1.1, "HSE06-D3(BJ)": -1.0, "optB88-vdW": -1.16, "rev-vdW-DF2": -0.78}, "agreement": "The slab's 4 methods with dispersion agree on the sign, and span 0.38 eV, or 35% of r²SCAN+rVV10's value."}, "relaxed_poses_above_the_lowest_in_r²SCAN+rVV10_eV": "0.00 (it reacted), 1.16 (it reacted), 1.34 (it reacted), 1.38 (it reacted), 1.47 (it reacted), 2.28, 2.31. These are the relaxations' own energies, before any search for a lower magnetic state.", "held_by": "1 bond between its Hf and the face's O and 3 hydrogen bonds between its N and the face's H", "shortest_distances_Å": {"its Hf to the face's O": 2.45, "its N to the face's H": 1.65}, "its_most_stretched_bond": "Hf–N, by 4%", "states": {"the surface alone": {"bonded_neighbours_Å": {"O127": "H128 0.96, Ga94 1.84", "H132": "O131 0.97"}, "bader_charges_e": {"O127": -1.26, "H132": 0.59}, "gap_eV": {"r²SCAN+rVV10": 3.03, "HSE06-D3(BJ)": 3.76}, "band_edges_from_the_vacuum_eV": {"r²SCAN+rVV10": {"highest_filled": -6.6, "lowest_empty": -3.56}, "HSE06-D3(BJ)": {"highest_filled": -7.2, "lowest_empty": -3.44}}, "dipole_e_Å": -1.27}, "the free molecule": {"bonded_neighbours_Å": {"Hf133": "N135 2.03, N153 2.03, N162 2.04, N144 2.04", "N135": "C136 1.44, C134 1.45, Hf133 2.03"}, "bader_charges_e": {"Hf133": 2.4, "N135": -1.27}, "homo_lumo_gap_eV": {"r²SCAN+rVV10": 4.44, "HSE06-D3(BJ)": 4.79}}, "the bound molecule": {"bonded_neighbours_Å": {"O127": "H128 0.98, Ga94 1.87, Hf133 2.45", "H132": "O131 1.02", "Hf133": "N162 2.04, N144 2.07, N153 2.09, N135 2.12, O127 2.45", "N135": "C136 1.46, C134 1.46, Hf133 2.12"}, "bader_charges_e": {"O127": -1.3, "H132": 0.61, "Hf133": 2.46, "N135": -1.23, "sum over the atoms from the gas": 0.14}, "gap_eV": {"r²SCAN+rVV10": 1.05, "HSE06-D3(BJ)": 1.74}, "dipole_e_Å": -1.22}}, "vibrations": {"method": "r²SCAN+rVV10, harmonic, with imaginary wavenumbers written as negative", "moving_atoms": "C8H27HfN4O", "zero_point_energy_less_the_reactants_eV": 0.1, "wavenumbers_per_cm": [3546, 3133, 3095, 3094, 3087, 3080, 3065, 3048, 3046, 3003, 3002, 2995, 2983, 2975, 2965, 2961, 2953, 2946, 2939, 2939, 2935, 2934, 2926, 2918, 2914, 2910, 2592, 1517, 1511, 1509, 1505, 1500, 1497, 1492, 1490, 1486, 1483, 1478, 1477, 1473, 1463, 1460, 1454, 1453, 1449, 1448, 1446, 1429, 1423, 1421, 1418, 1268, 1266, 1262, 1252, 1178, 1172, 1157, 1155, 1150, 1148, 1139, 1134, 1121, 1102, 1101, 1097, 1095, 1076, 1074, 1070, 1066, 1057, 1040, 1030, 979, 953, 936, 925, 913, 561, 545, 528, 513, 498, 496, 408, 375, 353, 342, 330, 315, 308, 301, 296, 277, 260, 259, 251, 245, 235, 217, 208, 193, 189, 185, 181, 169, 168, 159, 148, 135, 131, 118, 107, 87, 79, 74, 66, 59, 46, 40, 31]}, "positions_Å": "Ga94 1.82 12.69 15.46; O127 1.68 12.64 17.32; H128 0.86 12.15 17.54; O131 5.05 11.47 17.13; H132 4.42 11.59 17.92; Hf133 2.11 12.85 19.73; C134 5.03 12.59 20.04; N135 3.93 11.80 19.49; C136 4.13 10.41 19.89; H137 5.14 12.44 21.12; H138 5.99 12.32 19.57; H139 4.88 13.66 19.87; H140 5.13 10.07 19.60; H141 3.41 9.76 19.39; H142 4.02 10.28 20.98; C143 3.10 13.79 22.50; N144 2.19 12.92 21.79; C145 1.36 12.23 22.75; H146 3.73 13.22 23.21; H147 3.77 14.32 21.83; H148 2.57 14.54 23.10; H149 0.62 11.60 22.26; H150 0.81 12.95 23.39; H151 1.95 11.60 23.43; C152 3.20 15.92 19.75; N153 2.16 14.93 19.56; C154 0.91 15.43 20.14; H155 4.15 15.57 19.34; H156 3.35 16.17 20.81; H157 2.95 16.86 19.24; H158 0.12 14.68 20.07; H159 1.03 15.69 21.20; H160 0.55 16.32 19.60; C161 0.48 10.39 19.97; N162 0.34 11.82 19.77; C163 -1.02 12.25 20.01; H164 1.53 10.08 19.92; H165 0.10 10.07 20.96; H166 -0.07 9.81 19.21; H167 -1.22 13.22 19.55; H168 -1.74 11.55 19.58; H169 -1.24 12.33 21.09"}, "reactions": [{"sort": "exchange of its NMe₂ with the face's O–H", "equation": "O–H* + Hf(NMe₂)₄ → O–Hf(NMe₂)₃* + HNMe₂, with further changes of bonds", "reacting_bonds": {"where_the_path's_search_began": "at an OH bonded to one Ga, with that group's own hydrogen", "bonds_to_form": ["H128–N162", "Hf133–O127"], "bonds_to_break": ["O127–H128"], "bonds_free_to_break_or_stay": ["Hf133–N162"]}, "outcome": "One saddle was found on the path. The product has a lower form, which a learned potential found and DFT relaxed, and the way to it wasn't calculated.", "doubts": ["Some of these results are doubtful; see the notes after them."], "values": [{"quantity": "barrier, from the bound molecule to the highest saddle", "eV": {"r²SCAN+rVV10": 0.29, "HSE06-D3(BJ)": 0.31, "optB88-vdW": 0.31, "rev-vdW-DF2": 0.29}, "agreement": "The slab's 4 methods with dispersion span 0.02 eV, or 7% of r²SCAN+rVV10's value."}, {"quantity": "energy of the highest saddle, from the reactants apart", "eV": {"r²SCAN+rVV10": -0.8, "HSE06-D3(BJ)": -0.69, "optB88-vdW": -0.84, "rev-vdW-DF2": -0.49}, "agreement": "The slab's 4 methods with dispersion agree on the sign, and span 0.35 eV, or 44% of r²SCAN+rVV10's value."}, {"quantity": "energy of the path's last minimum, from the reactants apart. It lies near or above the products apart, and no barrier between the two is known", "eV": {"r²SCAN+rVV10": -2.44, "HSE06-D3(BJ)": -2.35, "optB88-vdW": -2.47, "rev-vdW-DF2": -2.05}, "agreement": "The slab's 4 methods with dispersion agree on the sign, and span 0.42 eV, or 17% of r²SCAN+rVV10's value."}, {"quantity": "reaction energy with the by-product in the gas, from the reactants apart", "eV": {"r²SCAN+rVV10": -4.04, "HSE06-D3(BJ)": -4.02, "optB88-vdW": -3.93, "rev-vdW-DF2": -3.57}, "agreement": "The slab's 4 methods with dispersion agree on the sign, and span 0.47 eV, or 12% of r²SCAN+rVV10's value."}, {"quantity": "the same, with the product in its settled form", "eV": {"r²SCAN+rVV10": -4.3, "HSE06-D3(BJ)": -4.27, "optB88-vdW": -4.18, "rev-vdW-DF2": -3.81}, "agreement": "The slab's 4 methods with dispersion agree on the sign, and span 0.49 eV, or 11% of r²SCAN+rVV10's value."}], "states": [{"state": "the path's start", "is": "a minimum", "energy_eV": -1.1, "lengths_Å": {"H128–N162": 2.31, "Hf133–O127": 2.45, "O127–H128": 0.98, "Hf133–N162": 2.04}, "bonded_neighbours_Å": {"O127": "H128 0.98, Ga94 1.87, Hf133 2.45", "H128": "O127 0.98", "Hf133": "N162 2.04, N144 2.07, N153 2.09, N135 2.12, O127 2.45", "N162": "C163 1.45, C161 1.45, Hf133 2.04"}, "bader_charges_e": {"O127": -1.3, "H128": 0.6, "Hf133": 2.46, "N162": -1.24, "sum over the atoms from the gas": 0.14}, "gap_eV": {"r²SCAN+rVV10": 1.05, "HSE06-D3(BJ)": 1.74}, "dipole_e_Å": -1.22}, {"state": "the saddle", "is": "a saddle", "energy_eV": -0.8, "lengths_Å": {"H128–N162": 1.39, "Hf133–O127": 2.32, "O127–H128": 1.17, "Hf133–N162": 2.16}, "angles_deg": {"O127–H128–N162": 145, "Hf133–N162–H128": 76, "H128–O127–Hf133": 73, "N162–Hf133–O127": 66}, "imaginary_wavenumber_per_cm": 986, "bonded_neighbours_Å": {"O127": "H128 1.17, Ga94 1.84, Hf133 2.32", "H128": "O127 1.17, Hf133 2.27", "Hf133": "N153 2.05, N144 2.07, N135 2.09, N162 2.16, H128 2.27, O127 2.32", "N162": "C163 1.46, C161 1.46, Hf133 2.16"}, "bader_charges_e": {"O127": -1.33, "H128": 0.56, "Hf133": 2.47, "N162": -1.23}, "gap_eV": {"r²SCAN+rVV10": 1.35, "HSE06-D3(BJ)": 2.05}, "dipole_e_Å": -1.06}, {"state": "the path's end", "is": "a minimum", "energy_eV": -2.44, "lengths_Å": {"H128–N162": 1.04, "Hf133–O127": 1.98, "O127–H128": 2.58, "Hf133–N162": 2.27}, "bonded_neighbours_Å": {"O127": "Ga94 1.82, Hf133 1.98", "H128": "N162 1.04", "Hf133": "O127 1.98, N153 2.04, N144 2.15, N135 2.25, N162 2.27", "N162": "H128 1.04, C163 1.47, C161 1.48, Hf133 2.27"}, "bader_charges_e": {"O127": -1.31, "H128": 0.48, "Hf133": 2.53, "N162": -1.16}, "gap_eV": {"r²SCAN+rVV10": 2.04, "HSE06-D3(BJ)": 2.79}, "dipole_e_Å": -0.65, "other_bonds_since_the_reactants": "H114–O131 and H132–N135 formed, and O113–H114 and O131–H132 parted"}, {"state": "the surface after the step", "is": "a minimum", "lengths_Å": {"Hf133–O127": 1.89}, "bonded_neighbours_Å": {"O127": "Ga94 1.82, Hf133 1.89", "Hf133": "O127 1.89, O131 2.17, O106 2.22, N144 2.05, N153 2.31, N135 2.45"}, "bader_charges_e": {"O127": -1.25, "Hf133": 2.61}, "gap_eV": {"r²SCAN+rVV10": 2.24, "HSE06-D3(BJ)": 2.99}, "band_edges_from_the_vacuum_eV": {"r²SCAN+rVV10": {"highest_filled": -4.65, "lowest_empty": -2.42}, "HSE06-D3(BJ)": {"highest_filled": -5.25, "lowest_empty": -2.26}}, "dipole_e_Å": -0.6, "other_bonds_since_the_reactants": "O106–Hf133, H107–N153, H114–O131, O129–H130, O131–Hf133 and H132–N135 formed, and H107–O129, O113–H114, O120–H130 and O131–H132 parted"}, {"state": "the leaving gas", "is": "a molecule of C₂H₇N", "lengths_Å": {"H128–N162": 1.01}, "bonded_neighbours_Å": {"H128": "N162 1.01", "N162": "H128 1.01, C161 1.45, C163 1.45"}, "bader_charges_e": {"H128": 0.34, "N162": -1.03}, "homo_lumo_gap_eV": {"r²SCAN+rVV10": 5.15, "HSE06-D3(BJ)": 5.61}}, {"state": "the settled product", "bonded_neighbours_Å": {"O127": "Ga94 1.82, Hf133 1.90", "Hf133": "O127 1.90, O131 2.15, O106 2.20, N144 2.05, N153 2.34, N135 2.44"}, "bader_charges_e": {"O127": -1.27, "Hf133": 2.62}, "gap_eV": {"r²SCAN+rVV10": 2.2, "HSE06-D3(BJ)": 2.95}, "dipole_e_Å": -0.62}], "vibrations_at_its_top": {"method": "r²SCAN+rVV10, harmonic, with imaginary wavenumbers written as negative", "moving_atoms": "C8H27HfN4O", "zero_point_energy_less_the_reactants_eV": 0.03, "wavenumbers_per_cm": [3271, 3124, 3107, 3093, 3092, 3088, 3082, 3063, 3044, 3034, 3028, 3008, 2999, 2989, 2984, 2981, 2980, 2960, 2956, 2950, 2946, 2940, 2939, 2932, 2917, 2910, 1677, 1519, 1514, 1508, 1507, 1501, 1495, 1493, 1490, 1487, 1484, 1483, 1478, 1474, 1465, 1460, 1457, 1455, 1452, 1451, 1450, 1429, 1426, 1423, 1420, 1342, 1269, 1267, 1261, 1259, 1162, 1159, 1158, 1158, 1151, 1147, 1139, 1122, 1103, 1101, 1099, 1084, 1073, 1073, 1072, 1068, 989, 978, 958, 955, 944, 940, 929, 801, 687, 533, 523, 516, 503, 423, 401, 380, 359, 330, 323, 317, 311, 302, 288, 277, 270, 259, 246, 244, 239, 215, 211, 204, 182, 176, 168, 167, 161, 151, 141, 131, 119, 116, 92, 83, 78, 67, 57, 50, 44, 35, -995]}, "positions_Å": {"the saddle": "Ga94 7.32 3.16 15.55; O127 7.24 3.18 17.38; H128 6.39 2.68 18.03; Hf133 7.79 3.51 19.61; C134 10.65 3.28 20.13; N135 9.60 2.47 19.52; C136 9.84 1.07 19.84; H137 10.73 3.10 21.21; H138 11.62 3.09 19.66; H139 10.44 4.35 20.00; H140 10.82 0.75 19.46; H141 9.08 0.43 19.37; H142 9.83 0.89 20.92; C143 7.69 4.46 22.66; N144 7.70 3.40 21.67; C145 7.62 2.12 22.35; H146 8.48 4.29 23.41; H147 7.88 5.42 22.20; H148 6.74 4.51 23.21; H149 7.70 1.29 21.66; H150 6.67 2.00 22.90; H151 8.42 2.01 23.10; C152 8.79 6.56 19.82; N153 7.75 5.56 19.65; C154 6.46 6.10 20.05; H155 9.74 6.20 19.45; H156 8.91 6.84 20.88; H157 8.54 7.48 19.27; H158 5.68 5.33 20.01; H159 6.48 6.48 21.08; H160 6.14 6.92 19.40; C161 6.06 0.97 19.64; N162 5.96 2.39 19.32; C163 4.68 2.92 19.77; H164 7.07 0.60 19.46; H165 5.80 0.78 20.69; H166 5.38 0.38 19.01; H167 4.44 3.85 19.25; H168 3.87 2.21 19.54; H169 4.68 3.09 20.86", "the surface after the step": "Ga94 7.34 3.17 15.39; O106 10.21 4.75 17.22; H107 8.10 5.67 18.42; O127 7.72 3.15 17.18; O131 10.20 1.73 17.19; H132 11.91 3.11 18.47; Hf133 9.16 3.20 18.40; C134 12.04 4.20 20.13; N135 11.40 3.10 19.38; C136 11.76 1.81 20.00; H137 11.56 4.32 21.11; H138 13.10 4.00 20.29; H139 11.95 5.13 19.58; H140 12.83 1.60 19.85; H141 11.18 1.00 19.58; H142 11.56 1.85 21.07; C143 8.85 2.28 21.39; N144 8.42 2.18 20.01; C145 7.19 1.41 19.92; H146 9.15 1.30 21.81; H147 9.69 2.96 21.50; H148 8.03 2.65 22.03; H149 6.82 1.40 18.89; H150 6.41 1.84 20.57; H151 7.34 0.37 20.23; C152 9.12 6.05 20.14; N153 8.30 5.15 19.30; C154 6.98 4.93 19.91; H155 10.06 6.26 19.64; H156 9.33 5.58 21.10; H157 8.60 6.99 20.32; H158 6.36 4.34 19.24; H159 7.09 4.41 20.86; H160 6.48 5.90 20.09"}, "notes_on_the_results": {"doubts": ["By the path's end, H132–N135 formed, and O113–H114 and O131–H132 parted too. The energies include that.", "By the surface after the step, O106–Hf133, H107–N153 and O131–Hf133 formed, and H107–O129, O120–H130 and Hf133–N135 parted too. The energies include that.", "Another proposed path, which might be lower, came to nothing in DFT. It reacted in another way first."]}}], "other_sorts_that_were_searched": [{"sort": "a reaction in which the face's O–H bond parts", "equation": "Hf(NMe₂)₄ → HfC₈H₂₄N₄(H₂)*, with what it took from the face in brackets", "outcome": "It fell only from a start that lay far above the reactants."}], "rates": {"about": "Rates are by transition-state theory, from each named method's energies on r²SCAN+rVV10's structures, with a value for each temperature. The spread is the range of the methods' logarithms. rev-vdW-DF2 and optB88-vdW are close kin, so their agreement shows little. Gases are ideal, with their translation, rigid rotation, symmetry number and spin. Calculated vibrations are r²SCAN+rVV10's harmonic ones, of the whole molecule and of the surface's light atoms that it engages. A small imaginary one counts as real, and any under 50 cm⁻¹ is raised to that. Every site is taken to cover 0.2 nm², to match the calculated one, to ignore its neighbours and to trap each molecule that strikes it while it's empty. Desorption follows from that by detailed balance. “At once” marks a constant over kT/h, about 10¹³ s⁻¹, where this theory fails and no spread is given. A reaction's rate is how fast an unreacted site is converted for good, if that were its only reaction. A product can fall back until its by-product leaves, or until a further step uses it up, which is assumed to take a second. Only the time that a site spends unreacted is counted, so a rate can exceed that step's. The rate includes the wait for a molecule, so it can't exceed the collisions, and methods that all reach that limit may still differ on the barrier. Tunnelling, other conformers and a weakly bound molecule's free gliding are left out, so the spread isn't the whole error. These are single steps on an ideal face, and not rates of growth.", "celsius": [150, 250, 350, 450], "gas_pressure_Pa": 10, "log10_collisions_with_a_site_per_second": [4.1, 4.1, 4.0, 4.0], "the_whole_molecule": {"vibrations": "calculated", "entropy_of_adsorption_J_per_mol_K_at_250_C_and_1_bar": -286, "desorption": {"log10_prefactor_per_second_at_250_C": 22.8, "arrhenius_activation_energy_eV_at_250_C": {"r²SCAN+rVV10": 1.02, "optB88-vdW": 1.08}, "log10_rate_constant_per_second": {"r²SCAN+rVV10": [10.6, 13.0, "at once", "at once"], "rev-vdW-DF2": ["at once", "at once", "at once", "at once"], "optB88-vdW": [10.0, 12.4, "at once", "at once"], "HSE06-D3(BJ)": [11.8, "at once", "at once", "at once"]}}, "log10_share_of_sites_taken_if_it_did_not_react": {"r²SCAN+rVV10": [-6.5, -8.9, -10.5, -11.6], "rev-vdW-DF2": [-10.3, -11.9, -13.1, -13.9], "optB88-vdW": [-5.8, -8.3, -10.0, -11.2], "HSE06-D3(BJ)": [-7.6, -9.8, -11.2, -12.3], "spread": [4.5, 3.6, 3.1, 2.7]}}, "reactions": [{"equation": "O–H* + Hf(NMe₂)₄ → O–Hf(NMe₂)₃* + HNMe₂, with further changes of bonds", "vibrations": "calculated", "over_its_transition_state_from_the_bound_molecule": {"log10_prefactor_per_second_at_250_C": 12.7, "arrhenius_activation_energy_eV_at_250_C": {"r²SCAN+rVV10": 0.24, "rev-vdW-DF2": 0.24, "optB88-vdW": 0.26, "HSE06-D3(BJ)": 0.26}, "log10_rate_constant_per_second": {"r²SCAN+rVV10": [9.9, 10.4, 10.8, 11.0], "rev-vdW-DF2": [9.9, 10.4, 10.8, 11.1], "optB88-vdW": [9.6, 10.2, 10.6, 10.9], "HSE06-D3(BJ)": [9.6, 10.2, 10.6, 10.9], "spread": [0.3, 0.2, 0.2, 0.2]}}, "log10_reverse_rate_constant_per_second": {"r²SCAN+rVV10": [-3.2, 0.0, 2.2, 3.7], "rev-vdW-DF2": [-2.3, 0.7, 2.7, 4.2], "optB88-vdW": [-3.1, 0.1, 2.2, 3.8], "HSE06-D3(BJ)": [-3.5, -0.3, 1.9, 3.5], "spread": [1.2, 1.0, 0.8, 0.7]}, "log10_chance_that_a_colliding_molecule_reacts_before_it_leaves": {"r²SCAN+rVV10": [-0.9, -2.6, -3.8, -4.6], "rev-vdW-DF2": [-4.6, -5.6, -6.3, -6.8], "optB88-vdW": [-0.5, -2.2, -3.5, -4.3], "HSE06-D3(BJ)": [-2.1, -3.7, -4.7, -5.4], "spread": [4.1, 3.4, 2.8, 2.5]}, "log10_rate_per_site_per_second": {"r²SCAN+rVV10": [3.3, 1.5, 0.3, -0.6], "rev-vdW-DF2": [-0.4, -1.5, -2.3, -2.8], "optB88-vdW": [3.6, 1.9, 0.6, -0.3], "HSE06-D3(BJ)": [2.0, 0.4, -0.6, -1.4], "spread": [4.0, 3.4, 2.9, 2.5]}}]}, "notes_on_the_results": {"doubts": ["The search for poses also met a reacted state (Hf(NMe₂)₄ → HfC₈H₂₄N₄(H₂)*, with what it took from the face in brackets) at about -3.1 eV in r²SCAN+rVV10, below the bound molecule and every product on the surface that is given. No path to it is given, so the molecule may be held more firmly than these values and rates suggest."]}, "run_times": ["placing of the adsorbate's starts, by geometry alone: 12 s on 4 vCPUs (Intel Xeon).", "relaxations with a learned potential, and not DFT, 2 runs (169 atoms): 3 to 75 s each on one shared H100.", "anneals by molecular dynamics, and relaxations with a learned potential, and not DFT, 2 runs (159 to 169 atoms): 36 to 85 s each on one shared H100.", "search for poses with the learned potential PET-MAD-S 1.6.0 and D3 (169 atoms): 2,235 s on 16 vCPUs (Intel Xeon).", "r²SCAN+rVV10 relaxation, with the learned potential PET-MAD choosing the steps, 13 runs (132 to 169 atoms): 150 to 4,305 s each on 16 vCPUs (AMD EPYC, Intel Xeon).", "r²SCAN+rVV10 single point, with a search for lower electronic states, 12 runs (132 to 169 atoms): 186 to 679 s each on 16 vCPUs (AMD EPYC, Intel Xeon).", "r²SCAN+rVV10 relaxation of a molecule in the DFT code, with the learned potential PET-MAD choosing the steps (37 atoms): 101 s on 16 vCPUs (AMD EPYC).", "r²SCAN+rVV10 single point of a molecule in the DFT code, with a search for lower electronic states (37 atoms): 54 s on 16 vCPUs (AMD EPYC).", "search for the step's paths with the learned potential PET-MAD and D3(BJ) (169 atoms): 7,029 s on 16 vCPUs (Intel Xeon).", "first guesses at the step's saddles with the learned potential PET-MAD and D3(BJ) (169 atoms): 722 s on 16 vCPUs (Intel Xeon).", "searches for saddles and their ends with a learned potential, and not DFT, 3 runs (169 atoms): 42 to 407 s each on one shared H100.", "turning groups about their bonds, with no energies: 5 s on 4 vCPUs (AMD EPYC).", "checks of the proposed structures with the learned potential PET-MAD and D3(BJ) (169 atoms): 505 s on 8 vCPUs (Intel Xeon).", "r²SCAN+rVV10 search for saddles and their ends in the DFT code, with the learned potential PET-MAD choosing the steps, 2 runs (169 atoms): 626 to 6,259 s each on 32 vCPUs (AMD EPYC, Intel Xeon).", "r²SCAN+rVV10 relaxation of a molecule in the DFT code, with the learned potential PET-MAD choosing the steps (10 atoms): 46 s on 8 vCPUs (Intel Xeon).", "r²SCAN+rVV10 single point of a molecule in the DFT code, with a search for lower electronic states (10 atoms): 39 s on 8 vCPUs (Intel Xeon).", "rev-vdW-DF2 single point, with a search for lower electronic states, 2 runs (132 to 159 atoms): 246 to 471 s each on 16 vCPUs (Intel Xeon).", "optB88-vdW single point, with a search for lower electronic states, 2 runs (132 to 159 atoms): 155 to 305 s each on 16 vCPUs (AMD EPYC, Intel Xeon).", "HSE06-D3(BJ) single point, with a search for lower electronic states, 2 runs (132 to 159 atoms): 1,259 to 2,780 s each on 16 vCPUs (Intel Xeon).", "a run of the DFT code that needed more memory (159 atoms): 3,047 s on 16 vCPUs (Intel Xeon).", "ωB97M-V single point, with a search for lower electronic states (159 atoms): 7,989 s on 32 vCPUs (Intel Xeon).", "rev-vdW-DF2 single point of a molecule in the DFT code, with a search for lower electronic states (37 atoms): 31 s on 16 vCPUs (AMD EPYC).", "optB88-vdW single point of a molecule in the DFT code, with a search for lower electronic states (37 atoms): 23 s on 16 vCPUs (AMD EPYC).", "HSE06-D3(BJ) single point of a molecule in the DFT code, with a search for lower electronic states (37 atoms): 22 s on one H200.", "rev-vdW-DF2 single point of a molecule in the DFT code, with a search for lower electronic states (10 atoms): 39 s on 8 vCPUs (Intel Xeon).", "optB88-vdW single point of a molecule in the DFT code, with a search for lower electronic states (10 atoms): 38 s on 8 vCPUs (Intel Xeon).", "HSE06-D3(BJ) single point of a molecule in the DFT code, with a search for lower electronic states (10 atoms): 23 s on 8 vCPUs (Intel Xeon).", "rev-vdW-DF2 single points on 4 structures in the DFT code, with a search for lower electronic states (169 atoms): 2,297 s on 16 vCPUs (Intel Xeon).", "optB88-vdW single points on 4 structures in the DFT code, with a search for lower electronic states (169 atoms): 1,466 s on 16 vCPUs (Intel Xeon).", "HSE06-D3(BJ) single points on 4 structures in the DFT code, with a search for lower electronic states (169 atoms): 16,067 s on 16 vCPUs (Intel Xeon).", "r²SCAN+rVV10 force constants by finite differences in the DFT code, 17 runs (37 to 169 atoms): 661 to 10,510 s each on 16 vCPUs (AMD EPYC, Intel Xeon).", "r²SCAN+rVV10 force constants by finite differences in the DFT code (10 atoms): 708 s on 8 vCPUs (Intel Xeon)."]}